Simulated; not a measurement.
{"formula": "Ti2V2O7", "space_group": "C2/m", "property": "electronic permittivity and Born charges", "method": {"name": "HSE06 perturbation theory, with the ions held, on the structure from r²SCAN+U (U = 1.4 eV on Ti and 1 eV on V), in its magnetic order", "program": "dft", "known_error": "In our tests of HSE06 on 15 magnetic insulators, beside four in which it gave no value or didn't finish, the electronic permittivity was typically 6% from the measured one, and no crystal's mean error was much over 10%, except in two compounds of Eu, whose values were 20 and 51% too high."}, "notes": ["The indices and the reflectance, at normal incidence, hold well below the gap and above the vibrations, and the polarisability is by Clausius and Mossotti's relation. A single permittivity is a mean over directions, and the single index and the reflectance follow from the mean electronic permittivity. The principal indices are listed lowest first, and the birefringence is their spread.", "Tensors have x along a and y in the plane of a and b, and a Born tensor is that of the atom at its site's listed position, with a row for each direction of the field. An element's sites are numbered in the structure's order.", "The remaining notes are on the crystal's structure and ground state.", "In our tests on oxides, the gap in r²SCAN with a U missed measured ones by 0.5 eV on average, and was about as often too wide as too narrow.", "r²SCAN+U can choose the wrong magnetic order, or give one to a crystal that really has none."], "caution": "Some of these results are doubtful; see the notes after them.", "structure": {"cell": {"a": 6.231, "b": 8.45, "c": 5.125, "beta": 98.86}, "sites": [["Ti", "4i", 0.2597, 0, 0.3989], ["V", "4g", 0, 0.3115, 0], ["O", "2c", 0, 0, 0.5], ["O", "4i", 0.4307, 0, 0.7421], ["O", "8j", 0.2333, 0.1845, 0.2061]], "relaxed_in": "r²SCAN+U (U = 1.4 eV on Ti and 1 eV on V)", "starting_structure": "a calculated one from the Alexandria database"}, "values": {"electronic_permittivity": 4.61, "refractive_index": 2.15, "principal_refractive_indices": [2.115, 2.116, 2.207], "birefringence": 0.091, "reflectance_below_the_gap": 0.133, "electronic_polarisability_Å3_per_formula_unit": 17.4, "electronic_permittivity_tensor": [[4.87, 0, -0.04], [0, 4.48, 0], [-0.04, 0, 4.48]], "born_charges_e": [{"site": "Ti", "mean": 5.15, "tensor": [[5.86, 0, -0.42], [0, 4.71, 0], [-0.61, 0, 4.87]]}, {"site": "V", "mean": 3.74, "tensor": [[4.2, 0, -0.01], [0, 3.55, 0], [0.3, 0, 3.48]]}, {"site": "O1", "mean": -2.95, "tensor": [[-6.3, 0, 1.65], [0, -0.95, 0], [2.05, 0, -1.6]]}, {"site": "O2", "mean": -2.57, "tensor": [[-2.43, 0, -1.07], [0, -1.93, 0], [-0.69, 0, -3.35]]}, {"site": "O3", "mean": -2.42, "tensor": [[-2.24, 0.18, 0.34], [0.41, -2.93, 1.59], [-0.01, 1.44, -2.1]]}]}, "ground_state": {"method": "r²SCAN+U", "program": "dft", "energy_above_hull_meV_per_atom": 89, "magnetic_order": "antiferromagnetic"}, "notes_on_the_results": {"notes": ["Where the gap without exact exchange is narrow or closed, as it is here, HSE06's electronic permittivity can be far off.", "The structure's stability wasn't tested in HSE06. In r²SCAN+U a vibration at Γ is imaginary, at 56i cm⁻¹."]}, "run_times": {"this_property": ["HSE06 single point (22 atoms, 20 k-points, spin-polarised): 3.0 min on 16 vCPUs (AMD EPYC).", "HSE06 DFPT permittivity and Born charges with their ground state (22 atoms, 20 k-points, spin-polarised): 19 min on 32 vCPUs (AMD EPYC).", "Together these used 11 vCPU-hours."]}}